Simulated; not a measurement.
{"fragment": "Hf(NH)", "formula": "HfHN", "face": "HfN(100)", "about": "Part of a network of reactions for the thermal atomic layer deposition of HfN on itself. The slab was cut from the crystal at rev-vdW-DF2's lattice (a = 4.529 Å), and is 6.9 Å thick, with its lowest 50% of atoms held and Hf and N outermost. In rev-vdW-DF2 it had the lowest surface energy of 6 endings with the film's own formula, of 6 low-index faces that aren't polar, each in its smallest cell. In rev-vdW-DF2's tests of this slab with Cl, CO and an adatom, a finer k-mesh than the energies' moved an energy of adsorption by up to 0.02 eV (1.1%), a wider cell (where the site was the same) by 0.01 eV (0.6%), and more held layers by 0.07 eV (3.0%), where the percentages are of those energies' mean size. Its low work function can bring the program's warning of density in the vacuum, but 7.5 Å more vacuum moved the energies of NH₃, NH₂ and Br by at most 0.001 eV (0.1% of their binding). Vibrations are taken on a rigid slab, so by the reduced mass the stretch of a bond to one of its N, other than H's, can be a quarter or more too low.", "method": "Plane-wave PAW DFT. rev-vdW-DF2 made the structures and vibrations, from starts that learned potentials proposed, and r²SCAN+rVV10, optB88-vdW and RPBE are single points on those structures. optB88-vdW is close kin to rev-vdW-DF2, so their agreement shows little, and RPBE has no dispersion, so it binds large fragments too weakly. A star marks what is adsorbed. Each fragment is alone in its cell on a clean face, where a film that grows is crowded and rough. Energies are electronic, with no zero-point energy unless they say so. The slab is Hf40N40, with its lowest 40 atoms held, in a cell of 1.03 nm² by 22.5 Å, with a dipole correction. Its k-mesh is 2×2 shifted for structures and 3×3 for energies, which are extrapolated from a Gaussian smearing of 0.2 eV. Each energy had a search for lower electronic states. rev-vdW-DF2's also tested for a magnet, and the other methods have spin only where it found one. Free molecules and solids were relaxed in rev-vdW-DF2 too, in cells and meshes of their own, and each method has one cutoff for them and the slab. Atoms count as bonded within 1.22 times the sum of their covalent radii plus 0.1 Å, and hollows of different stacking aren't told apart. Wavenumbers are with the slab held still, so by the reduced mass the stretch of a bond to one of its atoms is too low, by up to about half where that atom is much the lighter.", "search": "The learned potential PET-MAD relaxed 40 starts, which were made by docking it at random sites. It then tried 16 changes to the lowest. Another learned potential relaxed 96 more starts. DFT relaxed 2 of the proposed structures.", "known_errors": ["Against 9 binding energies of H, O and small molecules on Ru, Rh and Ir, derived from measurements, the mean absolute error was 0.33 eV (29% of the mean size) in rev-vdW-DF2, 0.49 (43%) in r²SCAN+rVV10, 0.33 (29%) in optB88-vdW and 0.29 (25%) in RPBE. In rev-vdW-DF2, all of them were too strong. RPBE's error is mostly that of NH₃ and two alkanes, which it binds too weakly or not at all. In rev-vdW-DF2, 7 differences between them of over 0.2 eV (0.61 on average) were 25% off, and 100% had the right sign. So rev-vdW-DF2 missed our pass mark (0.2 eV and 25%, with differences under 50% off and 85% right in sign). Trends between faces are barely tested. No measured case had a halogen, a precursor or a large ligand, or was on Mo or a compound.", "In all 26 whole reactions that were checked against tabulated enthalpies (of metal halides, carbonyls and RuO₄), all four methods put the way from the gaseous precursor to the film too far uphill, by a mean 1.6 to 1.9 eV a molecule (47% to 57% of the mean size). Their spread doesn't show this error, and how it's shared among the steps is unknown.", "A random 75 early fragments were searched again, about three times as hard and from another seed. In rev-vdW-DF2 that found a state over 0.1 eV lower (3% of a mean formation energy) in 6 of them, by at most 0.8 eV. The larger ones among them had had about 50 to 65 starts on PET-MAD, where later ones have 112."], "formation_energy_eV": {"reaction": "Hf(solid) + NH3(g) → Hf(NH)* + H2(g)", "rev-vdW-DF2": 0.01, "r²SCAN+rVV10": -0.04, "optB88-vdW": -0.2, "RPBE": 0.52, "range": "0.72 eV, 374% of their mean size (0.21 eV without RPBE)", "signs": "differ, but only by RPBE's"}, "in_rev-vdW-DF2": {"bonded": "Hf to 4 Hf and 1 N; N to 1 Hf", "bonds_to_the_slab_Å": {"Hf1–N(s)": [2.1], "Hf1–Hf(s)": [3.06, 3.17, 3.17, 3.22], "N2–Hf(s)": [2.13]}, "own_bonds_Å": {"Hf1–N2": 1.96, "N2–H3": 1.02}, "bader_charge_e": -0.24, "bader_charges_e": {"Hf1": 0.87, "N2": -1.46, "H3": 0.35}, "work_function_eV": {"clean": 2.87, "with_it": 2.96}, "d_band_centre_of_the_bonded_atoms_when_clean_eV": 1.44, "largest_move_of_a_slab_atom_Å": 0.22, "wavenumbers_cm-1": "57 82 149 160 219 393 508 639 3416", "poses_and_their_eV_above_it_on_the_structures_mesh": [["Hf to 4 Hf and 1 N; N to 1 Hf", 0.0], ["Hf to 4 Hf and 1 N; N to 2 Hf", 0.42]], "structure_Å": "Hf1 0.00 0.00 2.11; N2 -0.88 -1.75 2.17; H3 -1.16 -2.35 2.95; Hf(s) 2.10 -0.99 -0.05; Hf(s) -1.03 -2.04 0.07; Hf(s) 1.05 2.11 -0.09; Hf(s) -2.05 1.09 -0.05; N(s) 0.01 0.03 0.00"}, "run_times": ["a search for a fragment's poses with the learned potential PET-MAD (83 atoms): 82 s on 16 vCPUs (AMD EPYC).", "relaxations with a learned potential, and not DFT (83 atoms): 13 s on one shared H100.", "rev-vdW-DF2 relaxation of a slab, 3 runs (80 to 83 atoms): 41 to 266 s each on 16 vCPUs (AMD EPYC, Intel Xeon).", "rev-vdW-DF2 single point on a slab, with a search for lower electronic states, 3 runs (80 to 83 atoms): 29 to 457 s each on 16 vCPUs (AMD EPYC).", "r²SCAN+rVV10 single point on a slab, with a search for lower electronic states, 2 runs (80 to 83 atoms): 397 to 399 s each on 16 vCPUs (Intel Xeon).", "optB88-vdW single point on a slab, with a search for lower electronic states, 2 runs (80 to 83 atoms): 63 to 164 s each on 16 vCPUs (AMD EPYC, Intel Xeon).", "RPBE single point on a slab, with a search for lower electronic states, 2 runs (80 to 83 atoms): 51 to 53 s each on 16 vCPUs (AMD EPYC).", "rev-vdW-DF2 force constants of an adsorbate by finite differences in the DFT code (83 atoms): 399 s on 16 vCPUs (AMD EPYC)."]}